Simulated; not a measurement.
{"formula": "Sr2Mg2GeSi", "space_group": "P-6m2", "property": "relaxed structure and formation energy", "method": {"name": "r²SCAN", "program": "dft", "known_error": "On alloys and other crystals with few anions or none in our tests, it missed measured formation enthalpies by 0.05 eV per atom and volumes by 1.5% on average. Its competing phases and elements may have used any of our builds. Put on one zero, their energies agreed within 0.13 meV per atom in nine of ten, but about one magnetic run in fifty ended in another state."}, "notes": ["A learned potential took the relaxation's first steps, and DFT finished it. No distortion of lower symmetry was looked for, except any that an order of spins or orbitals brings, so the crystal may be unstable against one.", "The hull is built from a list of measured and predicted phases of these elements, in the same method. Most of those were relaxed by a learned potential and then loosely by DFT, which in a few left the potential's cell as it was.", "A label such as Mg1 counts that element's sites, in the structure's order."], "caution": "Some of these results are doubtful; see the notes after them.", "structure": {"cell": {"a": 4.631, "c": 8.719}, "sites": [["Sr", "2g", 0, 0, 0.2492], ["Mg", "1c", "1/3", "2/3", 0], ["Mg", "1f", "2/3", "1/3", 0.5], ["Ge", "1d", "1/3", "2/3", 0.5], ["Si", "1e", "2/3", "1/3", 0]], "relaxed_in": "r²SCAN", "before_relaxation": {"source": "a calculated one from the Open Quantum Materials Database", "space_group": "P-6m2", "cell": {"a": 4.655, "c": 8.618}, "sites": [["Sr", "2g", 0, 0, 0.2486], ["Mg", "1c", "1/3", "2/3", 0], ["Mg", "1f", "2/3", "1/3", 0.5], ["Ge", "1d", "1/3", "2/3", 0.5], ["Si", "1e", "2/3", "1/3", 0]]}}, "values": {"formation_energy_eV_per_atom": -0.485, "energy_above_hull_meV_per_atom": 74, "cohesive_energy_eV_per_atom": 3.08, "band_gap_eV": 0.17, "gap_is_direct": false, "least_direct_gap_eV": 0.63, "density_g_per_cm3": 3.33, "volume_Å3_per_atom": 26.99, "magnetic_order": "none", "dimensions_of_bonding": 3, "is_polar": false, "nearest_neighbours_Å": {"Mg–Ge": 2.67, "Mg–Si": 2.67, "Sr–Mg": 3.45}, "neighbours": {"Sr": "6 Mg at 3.45 Å, 3 Si at 3.45 Å and 3 Ge at 3.45 Å", "Mg1": "3 Si at 2.67 Å and 6 Sr at 3.45 Å", "Mg2": "3 Ge at 2.67 Å and 6 Sr at 3.45 Å", "Ge": "3 Mg at 2.67 Å and 6 Sr at 3.45 Å", "Si": "3 Mg at 2.67 Å and 6 Sr at 3.45 Å"}, "lowest_mixture_of_other_formulas": [{"formula": "SrMgGe", "space_group": "P4/nmm", "share_of_atoms": 0.5, "formation_energy_eV_per_atom": -0.64, "structure_is_by_analogy": true}, {"formula": "SrMgSi", "space_group": "P4/nmm", "share_of_atoms": 0.5, "formation_energy_eV_per_atom": -0.477, "structure_is_by_analogy": true}], "energy_above_that_mixture_meV_per_atom": 74}, "notes_on_the_results": {"notes": ["With a gap as narrow as this crystal's, r²SCAN can put the wrong valley lowest, as it does in Ge.", "The formation energy is relative to fcc Sr (ferromagnetic in r²SCAN, unlike the real metal; the moments lower that metal by about 8 meV per Sr atom), hcp Mg, diamond Ge and diamond Si.", "Another structure of this formula, one from OQMD in space group P4mm, lies 74 meV per atom below the crystal. That structure has a formation energy of −0.559 eV per atom and 26.0 Å³ per atom, and is listed with 6 atoms in its primitive cell. On its own mesh of k-points, that structure's gap is zero in r²SCAN.", "No moments survive from a start with parallel spins.", "The band gap is indirect, from Γ to M. The least direct gap lies at Γ.", "In r²SCAN, a gap as narrow as this crystal's is often half the real one, or less."]}, "run_times": {"relaxation_and_ground_state": ["The learned potential PET-MAD, first guess at the structure, which DFT may not use (6 atoms): 9 s on 4 vCPUs (Intel Xeon).", "r²SCAN single point, 4 runs (6 atoms): from 5 s (81 k-points, light settings) to 8 s (81 k-points, spin-polarised, light settings) on 4 vCPUs (AMD EPYC), summing to 28 s.", "r²SCAN relaxation (6 atoms, 196 k-points, 4 steps): 8 s on 4 vCPUs (AMD EPYC).", "r²SCAN single point with band energies, 2 runs (6 atoms, 196 k-points): 7 s (bands at 8 k-points) and 16 s (bands at 76 k-points) on 4 vCPUs (AMD EPYC).", "Together these used 4.5 vCPU-minutes."]}}